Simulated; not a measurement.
{"formula": "RbSbS2", "space_group": "P-1", "property": "point defect", "of": {"defect": "interstitial Sb"}, "method": {"name": "r²SCAN+rVV10 supercell at one k-point, searched from several starting structures in PBEsol, corrected for its size, and set against HSE06's band edges", "program": "VASP 6.6.1, with our DFT code for the band edges and the permittivity, and pydefect 0.10.1 for the correction"}, "notes": ["Charges from +3 to −3 were calculated, in a supercell of 48 atoms whose images lie 10.2 Å apart. There, at one mean-value k-point, away from Γ, VASP relaxed 23 defect structures with PBEsol, and then, with r²SCAN+rVV10, the best at each charge that the defect held. A relaxation stops, often at its first step in the second functional, once it is predicted to gain under 4 meV more in the first or 8 meV in the second, and that gain is counted. One that runs out of steps may have up to 50 meV left. The size correction (after Kumagai and Oba) uses a static permittivity of 6 to 46 by axis.", "Each charge's spin was chosen at a k-point that splits degenerate levels, and in PBEsol unless another came close there, so a higher one may be the true one. Only its likeliest places were calculated, so a lower one may have been missed. Only the nearest neighbours are listed, so longer bonds may be left out.", "The remaining notes are on the crystal's structure and ground state.", "A measured crystal that otherwise matches it is reported with a distortion to a lower symmetry, which the calculated one lacks.", "The gap in r²SCAN+rVV10 is typically 20 to 30% too narrow, by our tests."], "caution": "Some of these results are doubtful; see the notes after them.", "values": {"stable_charges": null, "transition_levels": null, "formation_energy_with_fermi_level_at_valence_band_top_eV": null, "formation_energy_with_fermi_level_in_mid_gap_eV": null}, "structure": {"cell": {"a": 6.45, "b": 6.467, "c": 12.095, "alpha": 101.11, "beta": 99.47, "gamma": 103.97}, "sites": [["Rb", "2i", 0.1702, 0.4361, 0.3466], ["Rb", "2i", 0.2118, 0.8907, 0.0778], ["Sb", "2i", 0.2843, 0.9877, 0.5868], ["Sb", "2i", 0.3051, 0.4161, 0.8463], ["S", "2i", 0.2611, 0.0235, 0.8179], ["S", "2i", 0.2915, 0.3754, 0.6239], ["S", "2i", 0.3056, 0.4226, 0.0922], ["S", "2i", 0.3285, 0.983, 0.3665]], "relaxed_in": "r²SCAN+rVV10", "starting_structure": "a calculated one from the Materials Project"}, "ground_state": {"method": "r²SCAN+rVV10", "program": "our DFT code", "energy_above_hull_meV_per_atom": 0, "magnetic_order": "none"}, "notes_on_the_results": {"notes": ["The band edges are HSE06's, by our DFT code, 2.7 eV apart. Aligned by the mean electrostatic potential, HSE06's valence-band top lies 0.31 eV below r²SCAN+rVV10's, and its conduction-band bottom 0.26 eV above r²SCAN+rVV10's, whose gap is 2.13 eV with the supercell's settings. These values leave out spin–orbit coupling, which hardly changes the ground state's gap. Unless it is said below, a deep level stays put while those edges move, so its depth changes by that edge's shift.", "The defect's levels aren't settled, since at a charge of +2 the whole cell rearranged. Started from the same rearrangement, the perfect supercell gains nothing that matters in PBEsol, so the rearrangement is the defect's own, and reaches too far for this cell.", "The study goes on without counting those runs of the defect, so none of the numbers below is settled. That leaves no calculated state at a charge of +2, though one there may be stable. It may lie far lower, so any formation energy below may be far too high, and any charge beyond those that were calculated is a guess. As the Fermi level rises through the gap, the defect's charge goes from +3 to +1, then −1, then −3. (+3/+1) isn't settled: at a charge of +2, a state that holds its electron may be missing. Whatever that state's energy, the charges +3 and +1 cross 0.66 eV above the valence-band top and 2.03 eV below the conduction-band bottom. The charge of +1 may not be stable at all, since the state at a charge of +2 may lie lower. (+1/−1) lies 1.87 eV above the valence-band top and 0.82 eV below the conduction-band bottom. It takes more than one electron at once, but there the charge 0 lies 0.09 eV higher, so near that a negative U isn't shown. (−1/−3) lies 2.16 eV above the valence-band top and 0.53 eV below the conduction-band bottom. It takes more than one electron at once (negative U), and there the charge −2 lies 0.24 eV higher.", "At a charge of +3, it has 3 S at 2.36 to 2.55 Å, and one Sb atom has moved 1.3 Å off its site. At a charge of +1, it has 2 S at 2.39 to 2.52 Å and 1 Sb at 2.84 Å, and one Sb atom has moved 1.4 Å away from it. At a charge of −1, it has 1 S at 2.37 Å and 1 Sb at 2.89 Å, and one S atom has moved 1.6 Å away from it. At a charge of −3, it has 2 S at 2.54 to 2.91 Å and 1 Sb at 2.75 Å, and 3 S atoms have moved 0.8 to 1.0 Å away from it.", "Formation energy, not settled: 1.57 eV with the Fermi level in mid-gap (−1.11 eV at the valence-band top and 0.21 eV at the conduction-band bottom), under the conditions of growth that favour the defect most, with a chemical potential, counted from the element at 0 K, of 0.00 eV for Sb, in equilibrium with elemental Sb. Under the conditions that favour it least, it costs 0.86 eV more. Where the energy is below zero, the defect would form until it had moved the Fermi level.", "At a charge of −1 the defect can capture a hole from the valence-band top, which frees 1.78 eV. Its luminescence isn't settled, since its levels aren't, so these numbers are only for information. The atoms then rearrange, by 37.9 amu^½ Å in mass-weighted distance, and give 1.05 eV to phonons, so the emission peaks at 0.72 eV. Of that relaxation, 0.18 eV is the correction for the cell's size, mostly for the ions' polarisation beyond it. The motion and its forces are only those within the cell. An atom moves by 1.5 Å or more, so that distance is too long if a like site lies nearer. By the forces that set off that motion, the phonons' mean energy is 10 meV, and so the Huang–Rhys factor is 103. That makes the band 0.24 eV wide at half its height in the cold, and 0.55 eV at 300 K. The two states' parabolas cross 0.12 eV up, which is the classical barrier to capture without light. Any error in HSE06's gap passes into these energies. This capture is at the level (0/−1), 1.78 eV above the valence-band top and 0.91 eV below the conduction-band bottom. That isn't among the levels above, since the state at a charge of 0 misses being stable by 0.09 eV where it comes nearest. In that state, with one unpaired electron and 39% of the atoms' spin on one Sb, it has 2 S at 2.39 to 2.83 Å and 1 Sb at 2.85 Å, and one Sb atom has moved 1.2 Å away from it.", "At a charge of +3 and +2 at least one starting structure didn't settle, or rearranged the whole cell, and is left out. The search stops at a charge of +3, though the defect has more electrons to lose. So a level may be missing, and the formation energy too high where the Fermi level is low.", "These further numbers aren't settled. A state at a charge of +2 isn't counted, since the whole cell rearranged. If it is counted, then by r²SCAN+rVV10's own states, at +3, +2, +1, 0, −1, −2 and −3, the metastable (+3/+2) lies 0.93 eV above the valence-band top, and the uncounted state at a charge of +2 misses being stable by 0.26 eV.", "The remaining notes are on the crystal's structure and ground state.", "Only estimates put some other structures of this formula higher, so one may still be lower. They rest partly on a stored DFT result in our DFT code's r²SCAN, shifted by a fit to the scale of our DFT code's r²SCAN+rVV10, and partly on a structure that a learned potential relaxed, and DFT didn't."], "on_the_method": {"known_error": "This sort of defect wasn't checked systematically, but donors' levels deeper than 0.1 eV were 0.4 eV from measured ones on average, and anion vacancies' 0.6 eV; formation energies were 0.5 eV off for Schottky and Frenkel pairs, nearly all in halides, and a like calculation of neutral oxygen vacancies was 0.8 eV off."}}, "run_times": {"this_property": ["Our DFT code, r²SCAN single point (16 atoms, 24 k-points): 12 s on 4 vCPUs (AMD EPYC).", "Our DFT code, r²SCAN single point (16 atoms, 100 k-points): 13 s on 16 vCPUs (AMD EPYC).", "Our DFT code, r²SCAN single point with band energies, 3 runs (16 atoms, 24 k-points): from 10 s (bands at 15 k-points) to 16 s (bands at 109 k-points) on 16 vCPUs (AMD EPYC), summing to 38 s.", "Our DFT code, HSE06 single point with band energies (16 atoms, 24 k-points, bands at 4 k-points): 2.9 min on 32 vCPUs (Intel Xeon).", "Our DFT code, r²SCAN single point with band energies (16 atoms, 50 k-points, bands at 4 k-points): 7 s on 16 vCPUs (AMD EPYC).", "Our DFT code, r²SCAN DFPT Γ-point phonons, permittivity and Born charges with their ground state (16 atoms, 40 k-points, further k-points of its own for the field's response): 43 s on 16 vCPUs (AMD EPYC).", "Our DFT code, r²SCAN DFPT Γ-point phonons with their ground state (16 atoms, 160 k-points): 4.2 min on 16 vCPUs (Intel Xeon).", "pydefect, finite-size charge corrections, 28 runs: 2 to 3 s each on 4 vCPUs, summing to 57 s.", "Its runs, timed or not, include those on the perfect crystal, and any on an element, but not those behind its hull of competing phases."]}}